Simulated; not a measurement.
{"material": "amorphous SiO₂/largely crystalline HfO₂ with an oxide layer of Gd", "family": "dipole layers between amorphous silica and largely crystalline hafnia", "design": {"dopant": "Gd", "codopant": null, "share": 50}, "added_cations_1e14_per_cm2": {"Gd": 7.26}, "method": "Learned potentials made this structure. NEP89 quenched the two films, and PET-MAD relaxed them, and then, with every mass set to 25 u, melted the middle of the stack at 5000 K, held it at 3200 K for 4.5 ps, cooled it to 1400 K in 9 ps and then to 100 K, and relaxed it. r²SCAN in VASP at 420 eV (PAW, Γ point, dipole correction) then relaxed it for up to 12 steps, towards 0.12 eV/Å. Atoms tagged 0 stayed where the potentials put them, and those tagged 2 moved as one body. A threshold shift is the vacuum step of a blank, which is the same stack with a layer of HfO₂, less this stack's. The learned potential is poor for open 4f shells, so it melted Y in place of Gd, and only the DFT relaxation tells the two apart. There Gd is trivalent, with its 4f electrons held in the core, so their levels are left out of the gap. Our DFT code has no PAW file of Eu, Gd or Yb with 4f in the core, so VASP calculated these cells. The undoped ones are our DFT code's.", "check_against_measurements": "This method missed its check: for six elements, differences between mean shifts were 0.32 V off, where 0.25 was allowed and predicting no change gives 0.44. That supports a large change's direction, and not its size. The other quantities are unchecked. Measured with Gd alone, in other stacks: about −0.35 V from a cap of unknown dose, though +0.11 V without the gate's silicon overlayer (Caraveo-Frescas et al., Applied Physics Letters, 2012).", "limits": "There is no silicon channel, gate metal or fixed charge, and the layer was put at the interface by hand. The potentials have no explicit long-range electrostatics. PET-MAD's energies favour large dipoles more than r²SCAN's do, so it probably exaggerates differences between layers. The slab's free faces can set its gap. The melt's height is fixed by an assumed volume for each oxide, which the added thickness mostly repeats.", "note": "This is one small glass. Its step scatters from glass to glass by 0.6 to 1.2 V, depending on the layer, so only the mean of many is a prediction. A state's shares are of its weight inside VASP's PAW spheres, and another division would give other shares.", "zero_of_the_shifts": "The blank only adds HfO₂ to HfO₂, which should shift nothing, yet its vacuum step lies 0.26 ± 0.05 V from that of the stack with no layer, for an unknown cause. So the zero of these shifts is unsure by about that much, and those from the blank were mostly more negative than the measured ones.", "threshold_shift_of_all_cells_V": {"mean": -0.396, "standard_error": 0.07, "cells": 127, "mean_from_the_stack_with_no_layer": -0.132}, "r2SCAN": {"vacuum_step_hafnia_less_silica_eV": -1.048, "slab_gap_eV": 4.462, "highest_filled_state_shares": {"O": 0.91, "Si": 0.0, "Hf": 0.07, "Gd": 0.02}, "lowest_empty_state_shares": {"O": 0.14, "Si": 0.0, "Hf": 0.86, "Gd": 0.0}, "threshold_shift_V": -0.896, "largest_force_left_eV_per_angstrom": 0.192, "dopants": {"Gd": {"effective_coordination_number": 5.14, "oxygen_bond_angstrom": 2.272, "share_of_its_oxygens_on_Si": 0.41, "share_of_its_oxygens_on_Hf": 0.62}}, "Si_O_Si_bridges": 43, "oxygens_on_one_Si": 10, "O_O_bonds": 0}, "structure_from_the_learned_potentials": {"cell_angstrom": [10.5, 10.5, 29.0], "elements": "O O O O O Si Si O Si Si Si Si O O O O O O Si O O O Si O Si Si O Si Si O O O O O O Si O O O O Si O O O O Si Si Si O O O Si Si Si O O O O O O O Si O O O Si O O Si Si O O Hf Hf O Hf Hf O Hf O O O O O Hf O O O O Hf O O Hf Hf Hf Hf Hf O Hf O O Hf Hf O O O O O O O O Hf O O Hf O Hf O O O O O Hf O O Hf O O O O O Hf O O O O Hf O Hf O O O Hf O Gd O O Gd O Gd O O Gd O Gd O Gd O O O Gd O Gd O", "tags": "11100010101011010011110001001100010111001110101101010011110111000111000021212112221112111112212111112221211122222222222121111112212221112112122211111111111111111111", "positions_angstrom": [[7.488, 0.807, 9.753], [1.388, 7.718, 9.71], [8.144, 7.596, 11.813], [3.056, 2.138, 5.144], [9.836, 2.84, 7.437], [6.588, 8.017, 8.394], [9.674, 7.149, 12.119], [6.633, 6.939, 7.189], [2.849, 8.226, 9.224], [5.746, 5.693, 6.701], [5.905, 4.155, 12.155], [9.728, 3.36, 5.882], [9.495, 9.757, 10.281], [5.886, 4.484, 13.711], [7.892, 8.933, 8.239], [2.308, 2.632, 11.176], [4.562, 0.267, 6.311], [6.863, 2.815, 7.377], [6.762, 6.933, 11.336], [9.07, 0.191, 12.79], [6.781, 2.779, 11.796], [6.465, 7.307, 9.808], [1.737, 2.535, 5.978], [1.404, 1.349, 7.054], [3.181, 6.99, 6.557], [0.93, 6.155, 9.869], [0.522, 5.616, 8.386], [4.098, 9.515, 7.178], [10.052, 9.99, 11.788], [6.247, 0.01, 13.886], [2.936, 9.624, 8.33], [5.341, 8.984, 8.067], [10.031, 4.957, 6.008], [0.922, 0.482, 11.808], [1.696, 6.51, 6.156], [0.801, 2.018, 11.11], [10.292, 2.966, 11.911], [3.148, 6.994, 12.925], [3.284, 7.019, 8.192], [5.412, 4.876, 8.063], [5.019, 0.338, 12.957], [0.46, 1.755, 9.557], [6.867, 5.305, 11.453], [1.871, 3.975, 6.746], [9.732, 6.257, 13.45], [6.883, 3.196, 5.782], [1.73, 3.814, 14.724], [2.741, 4.123, 11.627], [3.531, 8.483, 6.055], [4.361, 4.281, 11.592], [0.426, 2.668, 5.022], [4.032, 8.046, 12.14], [5.512, 3.273, 8.177], [0.095, 1.511, 8.009], [0.055, 8.517, 12.324], [10.138, 6.23, 10.849], [2.034, 5.206, 10.635], [2.821, 4.412, 15.729], [6.562, 4.777, 5.653], [3.933, 9.524, 12.884], [5.452, 0.578, 11.388], [8.526, 10.215, 9.063], [9.449, 0.382, 7.912], [4.343, 6.039, 5.977], [8.344, 2.953, 5.174], [6.386, 1.641, 10.628], [5.55, 2.614, 9.63], [3.739, 8.304, 10.562], [0.892, 5.282, 6.848], [4.426, 1.811, 5.935], [4.299, 2.592, 7.358], [5.72, 2.302, 5.087], [7.319, 1.737, 23.548], [0.361, 2.916, 19.729], [2.066, 0.594, 23.967], [0.338, 7.989, 19.743], [3.818, 1.744, 23.548], [5.59, 3.868, 20.321], [5.604, 10.427, 18.407], [2.063, 5.847, 23.975], [0.316, 2.997, 21.969], [9.066, 8.287, 23.917], [2.074, 9.331, 20.331], [0.207, 9.456, 18.368], [9.069, 0.175, 18.584], [5.571, 0.594, 23.971], [1.982, 1.702, 20.076], [7.548, 9.269, 18.244], [2.617, 9.916, 15.858], [7.52, 2.915, 19.872], [9.13, 4.198, 20.262], [0.313, 5.523, 22.161], [3.814, 6.997, 23.545], [10.146, 2.584, 16.332], [9.066, 9.655, 22.439], [5.545, 5.378, 18.802], [7.349, 8.022, 19.887], [5.151, 7.218, 15.432], [8.941, 5.583, 18.257], [5.503, 6.745, 20.277], [9.064, 5.845, 23.978], [0.315, 1.74, 23.548], [5.567, 9.658, 22.442], [0.537, 1.66, 17.969], [5.566, 5.85, 23.975], [2.228, 7.082, 16.039], [3.742, 9.227, 18.328], [7.26, 4.214, 18.353], [7.318, 0.272, 22.15], [5.565, 3.036, 23.922], [9.067, 3.032, 23.931], [2.065, 9.661, 22.439], [2.063, 8.288, 23.911], [0.315, 8.249, 21.958], [7.316, 6.994, 23.547], [0.315, 0.276, 22.153], [9.066, 4.404, 22.456], [7.325, 2.995, 21.969], [5.562, 8.29, 23.917], [2.073, 6.872, 19.709], [3.817, 8.249, 21.959], [0.244, 4.418, 15.029], [3.618, 2.912, 19.861], [9.001, 9.389, 20.344], [8.824, 2.549, 14.776], [3.782, 8.373, 16.43], [5.577, 9.57, 16.607], [7.321, 8.244, 21.961], [3.815, 5.522, 22.162], [4.161, 6.79, 18.025], [3.819, 0.275, 22.155], [5.566, 4.41, 22.453], [2.068, 3.035, 23.923], [9.053, 6.88, 19.886], [4.196, 1.35, 18.698], [8.632, 6.102, 16.333], [0.314, 6.996, 23.545], [5.617, 9.387, 20.199], [3.751, 7.923, 19.885], [9.065, 0.589, 23.969], [7.044, 6.736, 18.253], [7.318, 5.521, 22.161], [2.063, 4.408, 22.452], [3.818, 2.997, 21.966], [2.105, 0.203, 18.502], [1.354, 2.218, 15.026], [8.862, 8.747, 15.364], [2.214, 5.624, 17.785], [9.236, 1.671, 19.946], [8.165, 0.307, 14.686], [0.181, 6.706, 17.928], [3.914, 4.221, 18.369], [9.118, 4.039, 13.33], [5.58, 7.515, 12.259], [7.116, 7.872, 16.309], [10.272, 3.996, 17.859], [10.357, 7.116, 15.56], [3.993, 1.448, 13.518], [2.31, 4.242, 13.229], [7.031, 1.281, 18.826], [2.276, 0.391, 14.019], [8.956, 0.961, 16.719], [4.125, 5.685, 14.369], [1.964, 4.196, 20.201]]}, "structure_after_r2SCAN": {"cell_angstrom": [10.5, 10.5, 29.0], "elements": "O O O O O Si Si O Si Si Si Si O O O O O O Si O O O Si O Si Si O Si Si O O O O O O Si O O O O Si O O O O Si Si Si O O O Si Si Si O O O O O O O Si O O O Si O O Si Si O O Hf Hf O Hf Hf O Hf O O O O O Hf O O O O Hf O O Hf Hf Hf Hf Hf O Hf O O Hf Hf O O O O O O O O Hf O O Hf O Hf O O O O O Hf O O Hf O O O O O Hf O O O O Hf O Hf O O O Hf O Gd O O Gd O Gd O O Gd O Gd O Gd O O O Gd O Gd O", "tags": "11100010101011010011110001001100010111001110101101010011110111000111000021212112221112111112212111112221211122222222222121111112212221112112122211111111111111111111", "positions_angstrom": [[7.46, 0.755, 9.713], [1.404, 7.71, 9.72], [8.147, 7.423, 11.824], [3.056, 2.138, 5.144], [9.836, 2.84, 7.437], [6.588, 8.017, 8.394], [9.696, 7.02, 12.114], [6.633, 6.939, 7.189], [2.859, 8.224, 9.224], [5.746, 5.693, 6.701], [5.988, 4.052, 12.058], [9.728, 3.36, 5.882], [9.47, 9.689, 10.264], [6.194, 4.406, 13.604], [7.892, 8.933, 8.239], [2.294, 2.567, 11.067], [4.562, 0.267, 6.311], [6.863, 2.815, 7.377], [6.766, 6.814, 11.282], [9.078, 0.052, 12.802], [6.812, 2.653, 11.733], [6.476, 7.326, 9.803], [1.737, 2.535, 5.978], [1.404, 1.349, 7.054], [3.181, 6.99, 6.557], [0.973, 6.135, 9.854], [0.522, 5.616, 8.386], [4.098, 9.515, 7.178], [10.045, 9.89, 11.76], [6.198, 0.017, 13.775], [2.936, 9.624, 8.33], [5.341, 8.984, 8.067], [10.031, 4.957, 6.008], [0.907, 0.385, 11.74], [1.696, 6.51, 6.156], [0.778, 1.95, 11.108], [10.269, 2.859, 11.947], [3.106, 6.856, 12.816], [3.284, 7.019, 8.192], [5.412, 4.876, 8.063], [4.94, 0.261, 12.87], [0.406, 1.735, 9.558], [6.82, 5.184, 11.213], [1.871, 3.975, 6.746], [9.758, 6.089, 13.411], [6.883, 3.196, 5.782], [1.695, 3.559, 14.556], [2.72, 4.044, 11.543], [3.531, 8.483, 6.055], [4.357, 4.189, 11.738], [0.426, 2.668, 5.022], [4.044, 7.908, 12.096], [5.512, 3.273, 8.177], [0.095, 1.511, 8.009], [0.049, 8.415, 12.3], [10.192, 6.155, 10.832], [2.124, 5.166, 10.527], [2.889, 4.034, 15.512], [6.562, 4.777, 5.653], [3.966, 9.371, 12.846], [5.352, 0.521, 11.294], [8.531, 10.194, 9.046], [9.449, 0.382, 7.912], [4.343, 6.039, 5.977], [8.344, 2.953, 5.174], [6.344, 1.557, 10.571], [5.529, 2.608, 9.626], [3.791, 8.252, 10.527], [0.892, 5.282, 6.848], [4.426, 1.811, 5.935], [4.299, 2.592, 7.358], [5.72, 2.302, 5.087], [7.201, 1.218, 23.339], [0.317, 2.494, 19.546], [1.948, 0.074, 23.758], [0.228, 7.535, 19.551], [3.7, 1.224, 23.339], [5.491, 3.37, 20.119], [5.462, 9.957, 18.25], [1.945, 5.328, 23.766], [0.198, 2.477, 21.76], [8.948, 7.767, 23.708], [1.947, 8.818, 20.131], [0.053, 9.05, 18.195], [8.828, -0.363, 18.435], [5.453, 0.074, 23.762], [1.867, 1.22, 19.965], [7.349, 8.766, 18.063], [2.476, 9.52, 15.769], [7.444, 2.449, 19.667], [9.007, 3.699, 20.114], [0.196, 5.003, 21.952], [3.696, 6.478, 23.336], [10.219, 2.303, 16.233], [8.949, 9.135, 22.23], [5.426, 4.886, 18.616], [7.182, 7.502, 19.708], [5.028, 6.895, 15.242], [8.788, 5.184, 18.039], [5.388, 6.245, 20.09], [8.946, 5.326, 23.769], [0.197, 1.22, 23.339], [5.45, 9.139, 22.233], [1.011, 1.679, 17.66], [5.448, 5.33, 23.766], [2.149, 6.687, 15.886], [3.654, 8.764, 18.172], [7.156, 3.756, 18.178], [7.201, -0.248, 21.941], [5.448, 2.516, 23.713], [8.949, 2.512, 23.722], [1.947, 9.141, 22.23], [1.945, 7.769, 23.702], [0.197, 7.729, 21.749], [7.199, 6.475, 23.338], [0.197, -0.244, 21.944], [8.948, 3.885, 22.247], [7.208, 2.475, 21.76], [5.444, 7.77, 23.708], [1.951, 6.4, 19.493], [3.699, 7.73, 21.75], [0.267, 4.19, 15.045], [3.497, 2.42, 19.68], [8.85, 8.909, 20.147], [8.767, 2.319, 14.804], [3.665, 7.971, 16.279], [5.432, 9.231, 16.412], [7.203, 7.724, 21.752], [3.697, 5.002, 21.953], [4.068, 6.33, 17.835], [3.702, -0.244, 21.946], [5.448, 3.89, 22.244], [1.95, 2.515, 23.714], [8.91, 6.426, 19.685], [4.11, 0.877, 18.566], [8.547, 5.731, 16.122], [0.196, 6.477, 23.336], [5.495, 8.884, 20.028], [3.624, 7.431, 19.696], [8.947, 0.069, 23.76], [6.899, 6.26, 18.048], [7.2, 5.002, 21.952], [1.945, 3.888, 22.242], [3.7, 2.478, 21.757], [1.982, -0.229, 18.274], [1.286, 1.97, 14.733], [8.765, 8.499, 15.286], [2.106, 5.132, 17.577], [9.212, 1.222, 19.594], [8.107, 0.104, 14.691], [0.046, 6.315, 17.772], [3.812, 3.745, 18.205], [8.971, 3.884, 13.404], [5.572, 7.32, 12.235], [7.0, 7.475, 16.099], [10.088, 3.636, 17.748], [10.328, 6.896, 15.514], [3.844, 1.302, 13.423], [2.156, 4.161, 13.085], [6.942, 0.783, 18.647], [2.176, 0.08, 13.93], [9.204, 0.615, 16.703], [4.115, 5.35, 14.129], [1.875, 3.74, 20.02]]}, "run_times": ["melt and quench of 2 cells with the learned potential PET-MAD, 64 runs (164 atoms): 2,354 to 4,982 s each on 4 vCPUs (AMD EPYC, Intel Xeon).", "r²SCAN relaxation in VASP, 128 runs (164 atoms): 1,077 to 14,718 s each on 16 vCPUs (AMD EPYC, Intel Xeon).", "HSE06 single point in VASP, 4 runs (164 atoms): 1,086 to 1,858 s each on 16 vCPUs (AMD EPYC)."]}